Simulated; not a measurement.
{"material": "amorphous La₁O₁.₂₉N₀.₁₄ on 4H-SiC", "family": "amorphous insulators on GaN and silicon carbide", "design": {"channel": "4H-SiC", "host": "La", "guest": "La", "share": 0.1, "nitrogen": 0.1}, "what": "one periodic stack of partly crystallised La₁O₁.₂₉N₀.₁₄ and 4H-SiC(0001), with two interfaces", "formula": "La34C120H24N6O54Si120", "method": "Quenched from the melt with the learned potential PET-MAD, and partly relaxed in r²SCAN with the channel's inner planes held. The barriers use this stack's line-up, HSE06 edges for the channel, and dielectric-dependent PBE0 edges for the vibrating glass. The channel is two mirrored halves, whose backs are capped with hydrogen and face each other across a gap.", "check_against_measurements": {"summary": "Barriers for holes were compared with 18 photoemission values from three groups, mostly of simple oxides on GaN. A change of insulator within one group's values was 0.63 eV off, against 1.03 eV for predicting no change, but among the metal oxides alone it was hardly better than predicting no change. Barriers for electrons failed the same check (1.6 eV off, no better than no change), and oxynitrides, the interface's own dipole and the other properties are unchecked.", "properties": {"barrier for holes": {"bar": "missed, with an error in a change of 0.63 eV, where 0.5 was allowed and predicting no change gives 1.03", "least_change_taken_as_resolved": "0.65 eV"}}, "failed": {"barrier for electrons": "an error in a change of 1.63 eV, against a bar of 0.50 and 1.60 for predicting no change"}}, "known_limit": "Against 12 measured cases on GaN and SiC, ten of this method's conduction edges were within about 0.8 eV, as often high as low. MgO's was about 3 eV too low, and that of an oxide of Al and Ti 1.5 eV too high. So a change in the barrier for electrons between insulators was no better than predicting none.", "caveats": ["By our own rule, a cell is partly crystallised if its cations' strongest Bragg peak is over half a perfect crystal's. Glassy ones have 0.15 to 0.4 of it, and some lie between.", "The hybrid's gaps of these glasses can miss those of real films by about 2 eV either way. Silica's is 9.9 eV against a measured 8.9 (Afanas'ev and Stesmans, 2000), and MgO's barriers on GaN are 2.3 eV for holes and 0.1 for electrons, against a measured 1.2 and 2.8 (Supardan and colleagues, 2019)."], "quench_ps": 13.8, "partly_crystallised": true, "strongest_bragg_peak_of_the_cations": 0.548, "barriers_ev": {"electrons": 1.138, "holes": -0.358}, "r2scan_gap_at_one_k_point_ev": 0.481, "largest_force_left_ev_angstrom": 0.182, "structure_from_learned_potential": {"lattice_angstrom": [[9.228, 5.328, 0.0], [-9.228, 5.328, 0.0], [0.0, 0.0, 46.379]], "sites_fractional": [["Si", 0.0001, 0.5052, 0.5933], ["Si", 0.1667, 0.8361, 0.5917], ["Si", 0.9976, 0.0019, 0.592], ["Si", 0.1675, 0.3338, 0.5863], ["Si", 0.3338, 0.6636, 0.5948], ["Si", 0.3327, 0.166, 0.5911], ["Si", 0.4971, 0.4956, 0.5906], ["Si", 0.6658, 0.8361, 0.5859], ["Si", 0.4976, 0.9984, 0.592], ["Si", 0.6663, 0.3337, 0.5931], ["Si", 0.8316, 0.6707, 0.5924], ["Si", 0.8323, 0.169, 0.592], ["C", 0.1678, 0.6675, 0.5789], ["C", 0.3333, 0.0004, 0.5772], ["C", 0.1652, 0.1653, 0.5768], ["C", 0.334, 0.5007, 0.5769], ["C", 0.4961, 0.832, 0.5773], ["C", 0.5006, 0.3321, 0.5774], ["C", 0.6641, 0.6657, 0.5771], ["C", 0.8339, 0.004, 0.577], ["C", 0.6657, 0.1671, 0.5782], ["C", 0.8325, 0.5021, 0.5788], ["C", 0.9983, 0.8352, 0.5779], ["C", 0.9992, 0.3364, 0.578], ["Si", 0.167, 0.6668, 0.5377], ["Si", 0.3335, 1.0, 0.5369], ["Si", 0.1666, 0.1661, 0.5362], ["Si", 0.3335, 0.5006, 0.5364], ["Si", 0.4987, 0.8329, 0.5366], ["Si", 0.5005, 0.3329, 0.5369], ["Si", 0.6664, 0.6664, 0.5363], ["Si", 0.8333, 0.0007, 0.5363], ["Si", 0.6661, 0.1668, 0.5373], ["Si", 0.8333, 0.5006, 0.5376], ["Si", 0.9997, 0.8334, 0.5372], ["Si", 0.9997, 0.3343, 0.5367], ["C", 0.1667, 0.5, 0.5231], ["C", 0.3333, 0.8333, 0.5231], ["C", 0.1667, 1.0, 0.5231], ["C", 0.3333, 0.3333, 0.5231], ["C", 0.5, 0.6667, 0.5231], ["C", 0.5, 0.1667, 0.5231], ["C", 0.6667, 0.5, 0.5231], ["C", 0.8333, 0.8333, 0.5231], ["C", 0.6667, 1.0, 0.5231], ["C", 0.8333, 0.3333, 0.5231], ["C", 0.0, 0.6667, 0.5231], ["C", 0.0, 0.1667, 0.5231], ["Si", 0.1667, 0.5, 0.4823], ["Si", 0.3333, 0.8333, 0.4823], ["Si", 0.1667, 1.0, 0.4823], ["Si", 0.3333, 0.3333, 0.4823], ["Si", 0.5, 0.6667, 0.4823], ["Si", 0.5, 0.1667, 0.4823], ["Si", 0.6667, 0.5, 0.4823], ["Si", 0.8333, 0.8333, 0.4823], ["Si", 0.6667, 1.0, 0.4823], ["Si", 0.8333, 0.3333, 0.4823], ["Si", 0.0, 0.6667, 0.4823], ["Si", 0.0, 0.1667, 0.4823], ["C", 0.1667, 0.6667, 0.4687], ["C", 0.3333, 0.0, 0.4687], ["C", 0.1667, 0.1667, 0.4687], ["C", 0.3333, 0.5, 0.4687], ["C", 0.5, 0.8333, 0.4687], ["C", 0.5, 0.3333, 0.4687], ["C", 0.6667, 0.6667, 0.4687], ["C", 0.8333, 0.0, 0.4687], ["C", 0.6667, 0.1667, 0.4687], ["C", 0.8333, 0.5, 0.4687], ["C", 0.0, 0.8333, 0.4687], ["C", 0.0, 0.3333, 0.4687], ["Si", 0.1667, 0.6667, 0.428], ["Si", 0.3333, 0.0, 0.428], ["Si", 0.1667, 0.1667, 0.428], ["Si", 0.3333, 0.5, 0.428], ["Si", 0.5, 0.8333, 0.428], ["Si", 0.5, 0.3333, 0.428], ["Si", 0.6667, 0.6667, 0.428], ["Si", 0.8333, 0.0, 0.428], ["Si", 0.6667, 0.1667, 0.428], ["Si", 0.8333, 0.5, 0.428], ["Si", 0.0, 0.8333, 0.428], ["Si", 0.0, 0.3333, 0.428], ["C", 1.0, 0.5, 0.4146], ["C", 0.1667, 0.8333, 0.4146], ["C", 0.0, 0.0, 0.4146], ["C", 0.1667, 0.3333, 0.4146], ["C", 0.3333, 0.6667, 0.4146], ["C", 0.3333, 0.1667, 0.4146], ["C", 0.5, 0.5, 0.4146], ["C", 0.6667, 0.8333, 0.4146], ["C", 0.5, 1.0, 0.4146], ["C", 0.6667, 0.3333, 0.4146], ["C", 0.8333, 0.6667, 0.4146], ["C", 0.8333, 0.1667, 0.4146], ["Si", 1.0, 0.5, 0.3737], ["Si", 0.1667, 0.8333, 0.3737], ["Si", 0.0, 0.0, 0.3737], ["Si", 0.1667, 0.3333, 0.3737], ["Si", 0.3333, 0.6667, 0.3737], ["Si", 0.3333, 0.1667, 0.3737], ["Si", 0.5, 0.5, 0.3737], ["Si", 0.6667, 0.8333, 0.3737], ["Si", 0.5, 1.0, 0.3737], ["Si", 0.6667, 0.3333, 0.3737], ["Si", 0.8333, 0.6667, 0.3737], ["Si", 0.8333, 0.1667, 0.3737], ["C", 0.1667, 0.6667, 0.3601], ["C", 0.3333, 0.0, 0.3601], ["C", 0.1667, 0.1667, 0.3601], ["C", 0.3333, 0.5, 0.3601], ["C", 0.5, 0.8333, 0.3601], ["C", 0.5, 0.3333, 0.3601], ["C", 0.6667, 0.6667, 0.3601], ["C", 0.8333, 0.0, 0.3601], ["C", 0.6667, 0.1667, 0.3601], ["C", 0.8333, 0.5, 0.3601], ["C", 0.0, 0.8333, 0.3601], ["C", 0.0, 0.3333, 0.3601], ["H", 0.1667, 0.6667, 0.3371], ["H", 0.3333, 0.0, 0.3371], ["H", 0.1667, 0.1667, 0.3371], ["H", 0.3333, 0.5, 0.3371], ["H", 0.5, 0.8333, 0.3371], ["H", 0.5, 0.3333, 0.3371], ["H", 0.6667, 0.6667, 0.3371], ["H", 0.8333, 0.0, 0.3371], ["H", 0.6667, 0.1667, 0.3371], ["H", 0.8333, 0.5, 0.3371], ["H", 0.0, 0.8333, 0.3371], ["H", 0.0, 0.3333, 0.3371], ["Si", 0.997, 0.4973, 0.9983], ["Si", 0.1672, 0.8376, 0.9988], ["Si", 0.0022, 0.0044, 0.9983], ["Si", 0.169, 0.3353, 0.9982], ["Si", 0.3328, 0.6701, 0.9974], ["Si", 0.3358, 0.1713, 0.9997], ["Si", 0.5054, 0.5045, 0.0], ["Si", 0.6682, 0.8364, 0.9992], ["Si", 0.4961, 0.003, 0.999], ["Si", 0.667, 0.335, 0.0051], ["Si", 0.8346, 0.6695, 0.9996], ["Si", 0.8337, 0.1661, 0.0003], ["C", 0.1644, 0.6667, 0.0121], ["C", 0.3324, 0.0028, 0.0138], ["C", 0.1682, 0.1699, 0.0131], ["C", 0.3354, 0.5033, 0.0124], ["C", 0.4995, 0.8362, 0.0125], ["C", 0.501, 0.3364, 0.0147], ["C", 0.6692, 0.6706, 0.0139], ["C", 0.8345, 0.0011, 0.0137], ["C", 0.6663, 0.1667, 0.0138], ["C", 0.8353, 0.5025, 0.0139], ["C", 0.0007, 0.8364, 0.0131], ["C", 0.0016, 0.3349, 0.0131], ["Si", 0.1663, 0.6665, 0.0533], ["Si", 0.3327, 0.0, 0.054], ["Si", 0.1666, 0.1671, 0.0537], ["Si", 0.3334, 0.5008, 0.0534], ["Si", 0.4994, 0.8334, 0.0535], ["Si", 0.4998, 0.3337, 0.055], ["Si", 0.6672, 0.6678, 0.0542], ["Si", 0.8338, 0.0004, 0.0541], ["Si", 0.6668, 0.1662, 0.0547], ["Si", 0.8342, 0.5008, 0.0546], ["Si", 0.0002, 0.8342, 0.0537], ["Si", 0.0004, 0.3333, 0.0538], ["C", 0.1667, 0.5, 0.0677], ["C", 0.3333, 0.8333, 0.0677], ["C", 0.1667, 1.0, 0.0677], ["C", 0.3333, 0.3333, 0.0677], ["C", 0.5, 0.6667, 0.0677], ["C", 0.5, 0.1667, 0.0677], ["C", 0.6667, 0.5, 0.0677], ["C", 0.8333, 0.8333, 0.0677], ["C", 0.6667, 1.0, 0.0677], ["C", 0.8333, 0.3333, 0.0677], ["C", 0.0, 0.6667, 0.0677], ["C", 0.0, 0.1667, 0.0677], ["Si", 0.1667, 0.5, 0.1086], ["Si", 0.3333, 0.8333, 0.1086], ["Si", 0.1667, 1.0, 0.1086], ["Si", 0.3333, 0.3333, 0.1086], ["Si", 0.5, 0.6667, 0.1086], ["Si", 0.5, 0.1667, 0.1086], ["Si", 0.6667, 0.5, 0.1086], ["Si", 0.8333, 0.8333, 0.1086], ["Si", 0.6667, 1.0, 0.1086], ["Si", 0.8333, 0.3333, 0.1086], ["Si", 0.0, 0.6667, 0.1086], ["Si", 0.0, 0.1667, 0.1086], ["C", 0.1667, 0.6667, 0.1222], ["C", 0.3333, 0.0, 0.1222], ["C", 0.1667, 0.1667, 0.1222], ["C", 0.3333, 0.5, 0.1222], ["C", 0.5, 0.8333, 0.1222], ["C", 0.5, 0.3333, 0.1222], ["C", 0.6667, 0.6667, 0.1222], ["C", 0.8333, 0.0, 0.1222], ["C", 0.6667, 0.1667, 0.1222], ["C", 0.8333, 0.5, 0.1222], ["C", 0.0, 0.8333, 0.1222], ["C", 0.0, 0.3333, 0.1222], ["Si", 0.1667, 0.6667, 0.1629], ["Si", 0.3333, 0.0, 0.1629], ["Si", 0.1667, 0.1667, 0.1629], ["Si", 0.3333, 0.5, 0.1629], ["Si", 0.5, 0.8333, 0.1629], ["Si", 0.5, 0.3333, 0.1629], ["Si", 0.6667, 0.6667, 0.1629], ["Si", 0.8333, 0.0, 0.1629], ["Si", 0.6667, 0.1667, 0.1629], ["Si", 0.8333, 0.5, 0.1629], ["Si", 0.0, 0.8333, 0.1629], ["Si", 0.0, 0.3333, 0.1629], ["C", 1.0, 0.5, 0.1763], ["C", 0.1667, 0.8333, 0.1763], ["C", 0.0, 0.0, 0.1763], ["C", 0.1667, 0.3333, 0.1763], ["C", 0.3333, 0.6667, 0.1763], ["C", 0.3333, 0.1667, 0.1763], ["C", 0.5, 0.5, 0.1763], ["C", 0.6667, 0.8333, 0.1763], ["C", 0.5, 1.0, 0.1763], ["C", 0.6667, 0.3333, 0.1763], ["C", 0.8333, 0.6667, 0.1763], ["C", 0.8333, 0.1667, 0.1763], ["Si", 1.0, 0.5, 0.2172], ["Si", 0.1667, 0.8333, 0.2172], ["Si", 0.0, 0.0, 0.2172], ["Si", 0.1667, 0.3333, 0.2172], ["Si", 0.3333, 0.6667, 0.2172], ["Si", 0.3333, 0.1667, 0.2172], ["Si", 0.5, 0.5, 0.2172], ["Si", 0.6667, 0.8333, 0.2172], ["Si", 0.5, 1.0, 0.2172], ["Si", 0.6667, 0.3333, 0.2172], ["Si", 0.8333, 0.6667, 0.2172], ["Si", 0.8333, 0.1667, 0.2172], ["C", 0.1667, 0.6667, 0.2308], ["C", 0.3333, 0.0, 0.2308], ["C", 0.1667, 0.1667, 0.2308], ["C", 0.3333, 0.5, 0.2308], ["C", 0.5, 0.8333, 0.2308], ["C", 0.5, 0.3333, 0.2308], ["C", 0.6667, 0.6667, 0.2308], ["C", 0.8333, 0.0, 0.2308], ["C", 0.6667, 0.1667, 0.2308], ["C", 0.8333, 0.5, 0.2308], ["C", 0.0, 0.8333, 0.2308], ["C", 0.0, 0.3333, 0.2308], ["H", 0.1667, 0.6667, 0.2538], ["H", 0.3333, 0.0, 0.2538], ["H", 0.1667, 0.1667, 0.2538], ["H", 0.3333, 0.5, 0.2538], ["H", 0.5, 0.8333, 0.2538], ["H", 0.5, 0.3333, 0.2538], ["H", 0.6667, 0.6667, 0.2538], ["H", 0.8333, 0.0, 0.2538], ["H", 0.6667, 0.1667, 0.2538], ["H", 0.8333, 0.5, 0.2538], ["H", 0.0, 0.8333, 0.2538], ["H", 0.0, 0.3333, 0.2538], ["O", 0.599, 0.5581, 0.7835], ["O", 0.5464, 0.8635, 0.6826], ["La", 0.6681, 0.077, 0.794], ["O", 0.0003, 0.0082, 0.9637], ["N", 0.0597, 0.888, 0.7849], ["La", 0.3008, 0.8039, 0.6614], ["O", 0.3306, 0.6744, 0.9624], ["O", 0.381, 0.0613, 0.68], ["O", 0.3499, 0.8603, 0.9087], ["O", 0.0769, 0.0282, 0.7127], ["La", 0.5999, 0.2016, 0.8681], ["O", 0.4011, 0.5628, 0.7402], ["O", 0.1036, 0.4677, 0.6974], ["O", 0.667, 0.0689, 0.7416], ["N", 0.4754, 0.3811, 0.9029], ["La", 0.7991, 0.7781, 0.7951], ["La", 0.4702, 0.1229, 0.7274], ["La", 0.365, 0.5546, 0.7945], ["La", 0.6661, 0.1312, 0.6633], ["O", 0.1458, 0.5606, 0.7924], ["N", 0.6795, 0.3147, 0.6968], ["O", 0.994, 0.0149, 0.6264], ["O", 0.1716, 0.846, 0.964], ["N", 0.8358, 0.8041, 0.8465], ["O", 0.6647, 0.3316, 0.6284], ["O", 0.3392, 0.107, 0.8677], ["La", 0.9316, 0.4636, 0.8182], ["O", 0.48, 0.8102, 0.7863], ["O", 0.997, 0.5034, 0.6286], ["O", 0.143, 0.4736, 0.9086], ["O", 0.4956, 0.9853, 0.6266], ["La", 0.0914, 0.8975, 0.8572], ["La", 0.2608, 0.8357, 0.7933], ["O", 0.3533, 0.1899, 0.9655], ["O", 0.3145, 0.3113, 0.8085], ["O", 0.4265, 0.3041, 0.7407], ["La", 0.3944, 0.7566, 0.8659], ["La", 0.2262, 0.3438, 0.7217], ["O", 0.4079, 0.5571, 0.8451], ["La", 0.6464, 0.5954, 0.8704], ["La", 0.4808, 0.3258, 0.6613], ["O", 0.4496, 0.0815, 0.7862], ["La", 0.6328, 0.5459, 0.7305], ["O", 0.7723, 0.3414, 0.7803], ["O", 0.9783, 0.4813, 0.9632], ["O", 0.8841, 0.1869, 0.6871], ["La", 0.4893, 0.8023, 0.7338], ["La", 0.8265, 0.0216, 0.8569], ["La", 0.5947, 0.7216, 0.6488], ["O", 0.5776, 0.9803, 0.849], ["La", 0.1169, 0.6728, 0.9281], ["O", 0.0772, 0.1184, 0.8454], ["O", 0.6584, 0.4021, 0.8392], ["N", 0.3491, 0.6578, 0.6308], ["O", 0.6363, 0.5781, 0.6801], ["O", 0.7306, 0.7967, 0.7406], ["La", 0.3064, 0.0493, 0.9265], ["O", 0.8419, 0.1781, 0.6267], ["O", 0.6764, 0.8413, 0.9645], ["La", 0.0614, 0.8168, 0.7316], ["O", 0.8571, 0.05, 0.9083], ["O", 0.8329, 0.6586, 0.9651], ["O", 0.8174, 0.6787, 0.6271], ["O", 0.5216, 0.5021, 0.9656], ["O", 0.8405, 0.0104, 0.801], ["O", 0.8718, 0.584, 0.7286], ["O", 0.3255, 0.1667, 0.6255], ["O", 0.1794, 0.7486, 0.8418], ["La", 0.5911, 0.939, 0.9289], ["O", 0.8331, 0.2485, 0.8385], ["La", 0.0746, 0.3508, 0.6546], ["La", 0.9621, 0.2703, 0.9325], ["O", 0.3, 0.8599, 0.7387], ["O", 0.065, 0.7721, 0.6814], ["O", 0.1682, 0.8457, 0.6263], ["O", 0.0245, 0.2305, 0.7519], ["La", 0.6615, 0.4159, 0.9368], ["O", 0.4953, 0.0194, 0.9646], ["O", 0.2465, 0.2894, 0.6744], ["N", 0.5595, 0.7342, 0.9001], ["La", 0.5348, 0.3264, 0.7949], ["O", 0.0837, 0.8829, 0.9073], ["O", 0.6946, 0.2186, 0.9142], ["La", 0.8641, 0.03, 0.7229], ["La", 0.8638, 0.5661, 0.6652], ["La", 0.877, 0.3652, 0.729], ["O", 0.4975, 0.494, 0.6253], ["La", 0.2984, 0.303, 0.8606], ["O", 0.8097, 0.5977, 0.9068], ["La", 0.1406, 0.0146, 0.6624], ["La", 0.3789, 0.52, 0.9298], ["O", 0.1654, 0.3374, 0.9632], ["La", 0.8577, 0.8313, 0.9295], ["La", 0.0913, 0.1256, 0.7923]]}, "structure_after_r2scan": {"lattice_angstrom": [[9.228, 5.328, 0.0], [-9.228, 5.328, 0.0], [0.0, 0.0, 46.379]], "sites_fractional": [["Si", 0.0019, 0.505, 0.5929], ["Si", 0.1692, 0.8351, 0.592], ["Si", 0.9983, 0.9987, 0.5922], ["Si", 0.1679, 0.3321, 0.5824], ["Si", 0.334, 0.6617, 0.5946], ["Si", 0.3348, 0.1646, 0.591], ["Si", 0.4969, 0.4915, 0.5907], ["Si", 0.6656, 0.8342, 0.5816], ["Si", 0.5001, 0.9984, 0.592], ["Si", 0.6682, 0.3319, 0.593], ["Si", 0.8346, 0.6693, 0.5931], ["Si", 0.8327, 0.1676, 0.592], ["C", 0.1694, 0.6669, 0.5786], ["C", 0.3351, 0.9995, 0.5772], ["C", 0.1656, 0.1636, 0.5769], ["C", 0.3346, 0.4988, 0.5768], ["C", 0.4969, 0.8305, 0.5771], ["C", 0.5018, 0.3305, 0.5772], ["C", 0.6649, 0.6646, 0.5776], ["C", 0.8343, 0.0018, 0.5771], ["C", 0.6672, 0.166, 0.578], ["C", 0.8336, 0.5012, 0.5788], ["C", 0.0002, 0.8338, 0.5781], ["C", 0.0002, 0.3348, 0.5779], ["Si", 0.167, 0.6668, 0.5378], ["Si", 0.3342, 0.0003, 0.5371], ["Si", 0.1668, 0.1652, 0.536], ["Si", 0.3336, 0.5002, 0.536], ["Si", 0.498, 0.8328, 0.5361], ["Si", 0.5006, 0.3322, 0.537], ["Si", 0.6666, 0.6655, 0.5361], ["Si", 0.8337, 0.0007, 0.5359], ["Si", 0.6661, 0.1667, 0.5374], ["Si", 0.834, 0.5009, 0.5378], ["Si", 0.0002, 0.8328, 0.5375], ["Si", 0.9994, 0.3343, 0.5363], ["C", 0.1667, 0.5, 0.5231], ["C", 0.3333, 0.8333, 0.5231], ["C", 0.1667, 1.0, 0.5231], ["C", 0.3333, 0.3333, 0.5231], ["C", 0.5, 0.6667, 0.5231], ["C", 0.5, 0.1667, 0.5231], ["C", 0.6667, 0.5, 0.5231], ["C", 0.8333, 0.8333, 0.5231], ["C", 0.6667, 1.0, 0.5231], ["C", 0.8333, 0.3333, 0.5231], ["C", 0.0, 0.6667, 0.5231], ["C", 0.0, 0.1667, 0.5231], ["Si", 0.1667, 0.5, 0.4823], ["Si", 0.3333, 0.8333, 0.4823], ["Si", 0.1667, 1.0, 0.4823], ["Si", 0.3333, 0.3333, 0.4823], ["Si", 0.5, 0.6667, 0.4823], ["Si", 0.5, 0.1667, 0.4823], ["Si", 0.6667, 0.5, 0.4823], ["Si", 0.8333, 0.8333, 0.4823], ["Si", 0.6667, 1.0, 0.4823], ["Si", 0.8333, 0.3333, 0.4823], ["Si", 0.0, 0.6667, 0.4823], ["Si", 0.0, 0.1667, 0.4823], ["C", 0.1667, 0.6667, 0.4687], ["C", 0.3333, 0.0, 0.4687], ["C", 0.1667, 0.1667, 0.4687], ["C", 0.3333, 0.5, 0.4687], ["C", 0.5, 0.8333, 0.4687], ["C", 0.5, 0.3333, 0.4687], ["C", 0.6667, 0.6667, 0.4687], ["C", 0.8333, 0.0, 0.4687], ["C", 0.6667, 0.1667, 0.4687], ["C", 0.8333, 0.5, 0.4687], ["C", 0.0, 0.8333, 0.4687], ["C", 0.0, 0.3333, 0.4687], ["Si", 0.1667, 0.6667, 0.428], ["Si", 0.3333, 0.0, 0.428], ["Si", 0.1667, 0.1667, 0.428], ["Si", 0.3333, 0.5, 0.428], ["Si", 0.5, 0.8333, 0.428], ["Si", 0.5, 0.3333, 0.428], ["Si", 0.6667, 0.6667, 0.428], ["Si", 0.8333, 0.0, 0.428], ["Si", 0.6667, 0.1667, 0.428], ["Si", 0.8333, 0.5, 0.428], ["Si", 0.0, 0.8333, 0.428], ["Si", 0.0, 0.3333, 0.428], ["C", 1.0, 0.5, 0.4146], ["C", 0.1667, 0.8333, 0.4146], ["C", 0.0, 0.0, 0.4146], ["C", 0.1667, 0.3333, 0.4146], ["C", 0.3333, 0.6667, 0.4146], ["C", 0.3333, 0.1667, 0.4146], ["C", 0.5, 0.5, 0.4146], ["C", 0.6667, 0.8333, 0.4146], ["C", 0.5, 1.0, 0.4146], ["C", 0.6667, 0.3333, 0.4146], ["C", 0.8333, 0.6667, 0.4146], ["C", 0.8333, 0.1667, 0.4146], ["Si", 1.0, 0.5, 0.3737], ["Si", 0.1667, 0.8333, 0.3737], ["Si", 0.0, 0.0, 0.3737], ["Si", 0.1667, 0.3333, 0.3737], ["Si", 0.3333, 0.6667, 0.3737], ["Si", 0.3333, 0.1667, 0.3737], ["Si", 0.5, 0.5, 0.3737], ["Si", 0.6667, 0.8333, 0.3737], ["Si", 0.5, 1.0, 0.3737], ["Si", 0.6667, 0.3333, 0.3737], ["Si", 0.8333, 0.6667, 0.3737], ["Si", 0.8333, 0.1667, 0.3737], ["C", 0.1667, 0.6667, 0.3601], ["C", 0.3333, 0.0, 0.3601], ["C", 0.1667, 0.1667, 0.3601], ["C", 0.3333, 0.5, 0.3601], ["C", 0.5, 0.8333, 0.3601], ["C", 0.5, 0.3333, 0.3601], ["C", 0.6667, 0.6667, 0.3601], ["C", 0.8333, 0.0, 0.3601], ["C", 0.6667, 0.1667, 0.3601], ["C", 0.8333, 0.5, 0.3601], ["C", 0.0, 0.8333, 0.3601], ["C", 0.0, 0.3333, 0.3601], ["H", 0.1667, 0.6667, 0.3371], ["H", 0.3333, 0.0, 0.3371], ["H", 0.1667, 0.1667, 0.3371], ["H", 0.3333, 0.5, 0.3371], ["H", 0.5, 0.8333, 0.3371], ["H", 0.5, 0.3333, 0.3371], ["H", 0.6667, 0.6667, 0.3371], ["H", 0.8333, 0.0, 0.3371], ["H", 0.6667, 0.1667, 0.3371], ["H", 0.8333, 0.5, 0.3371], ["H", 0.0, 0.8333, 0.3371], ["H", 0.0, 0.3333, 0.3371], ["Si", 0.9958, 0.4955, 0.9984], ["Si", 0.1666, 0.8341, 0.9985], ["Si", 0.0038, 0.0023, 0.9982], ["Si", 0.1695, 0.3317, 0.9983], ["Si", 0.3324, 0.6661, 0.9971], ["Si", 0.3348, 0.1668, 0.9992], ["Si", 0.5041, 0.5035, 0.9999], ["Si", 0.6659, 0.8329, 0.9992], ["Si", 0.494, 0.9974, 0.9985], ["Si", 0.6672, 0.3352, 0.0081], ["Si", 0.8337, 0.6687, 0.9996], ["Si", 0.8354, 0.1654, 0.0084], ["C", 0.1638, 0.6636, 0.0119], ["C", 0.3325, 0.9998, 0.0135], ["C", 0.1684, 0.1673, 0.0131], ["C", 0.3342, 0.5004, 0.0125], ["C", 0.4988, 0.8334, 0.0125], ["C", 0.5002, 0.334, 0.0144], ["C", 0.6683, 0.669, 0.0139], ["C", 0.834, 0.9988, 0.0138], ["C", 0.6658, 0.1651, 0.0135], ["C", 0.835, 0.5013, 0.0141], ["C", 0.0007, 0.8346, 0.013], ["C", 0.0017, 0.3334, 0.0134], ["Si", 0.1663, 0.6662, 0.053], ["Si", 0.332, 0.9987, 0.0537], ["Si", 0.1673, 0.1663, 0.0535], ["Si", 0.3336, 0.5004, 0.0533], ["Si", 0.4983, 0.8321, 0.0533], ["Si", 0.4995, 0.3337, 0.0551], ["Si", 0.6666, 0.6676, 0.054], ["Si", 0.8339, 0.9989, 0.0549], ["Si", 0.6654, 0.1655, 0.0557], ["Si", 0.8343, 0.5016, 0.055], ["Si", 0.0006, 0.8342, 0.0535], ["Si", 0.0018, 0.3342, 0.0548], ["C", 0.1667, 0.5, 0.0677], ["C", 0.3333, 0.8333, 0.0677], ["C", 0.1667, 1.0, 0.0677], ["C", 0.3333, 0.3333, 0.0677], ["C", 0.5, 0.6667, 0.0677], ["C", 0.5, 0.1667, 0.0677], ["C", 0.6667, 0.5, 0.0677], ["C", 0.8333, 0.8333, 0.0677], ["C", 0.6667, 1.0, 0.0677], ["C", 0.8333, 0.3333, 0.0677], ["C", 0.0, 0.6667, 0.0677], ["C", 0.0, 0.1667, 0.0677], ["Si", 0.1667, 0.5, 0.1086], ["Si", 0.3333, 0.8333, 0.1086], ["Si", 0.1667, 1.0, 0.1086], ["Si", 0.3333, 0.3333, 0.1086], ["Si", 0.5, 0.6667, 0.1086], ["Si", 0.5, 0.1667, 0.1086], ["Si", 0.6667, 0.5, 0.1086], ["Si", 0.8333, 0.8333, 0.1086], ["Si", 0.6667, 1.0, 0.1086], ["Si", 0.8333, 0.3333, 0.1086], ["Si", 0.0, 0.6667, 0.1086], ["Si", 0.0, 0.1667, 0.1086], ["C", 0.1667, 0.6667, 0.1222], ["C", 0.3333, 0.0, 0.1222], ["C", 0.1667, 0.1667, 0.1222], ["C", 0.3333, 0.5, 0.1222], ["C", 0.5, 0.8333, 0.1222], ["C", 0.5, 0.3333, 0.1222], ["C", 0.6667, 0.6667, 0.1222], ["C", 0.8333, 0.0, 0.1222], ["C", 0.6667, 0.1667, 0.1222], ["C", 0.8333, 0.5, 0.1222], ["C", 0.0, 0.8333, 0.1222], ["C", 0.0, 0.3333, 0.1222], ["Si", 0.1667, 0.6667, 0.1629], ["Si", 0.3333, 0.0, 0.1629], ["Si", 0.1667, 0.1667, 0.1629], ["Si", 0.3333, 0.5, 0.1629], ["Si", 0.5, 0.8333, 0.1629], ["Si", 0.5, 0.3333, 0.1629], ["Si", 0.6667, 0.6667, 0.1629], ["Si", 0.8333, 0.0, 0.1629], ["Si", 0.6667, 0.1667, 0.1629], ["Si", 0.8333, 0.5, 0.1629], ["Si", 0.0, 0.8333, 0.1629], ["Si", 0.0, 0.3333, 0.1629], ["C", 1.0, 0.5, 0.1763], ["C", 0.1667, 0.8333, 0.1763], ["C", 0.0, 0.0, 0.1763], ["C", 0.1667, 0.3333, 0.1763], ["C", 0.3333, 0.6667, 0.1763], ["C", 0.3333, 0.1667, 0.1763], ["C", 0.5, 0.5, 0.1763], ["C", 0.6667, 0.8333, 0.1763], ["C", 0.5, 1.0, 0.1763], ["C", 0.6667, 0.3333, 0.1763], ["C", 0.8333, 0.6667, 0.1763], ["C", 0.8333, 0.1667, 0.1763], ["Si", 1.0, 0.5, 0.2172], ["Si", 0.1667, 0.8333, 0.2172], ["Si", 0.0, 0.0, 0.2172], ["Si", 0.1667, 0.3333, 0.2172], ["Si", 0.3333, 0.6667, 0.2172], ["Si", 0.3333, 0.1667, 0.2172], ["Si", 0.5, 0.5, 0.2172], ["Si", 0.6667, 0.8333, 0.2172], ["Si", 0.5, 1.0, 0.2172], ["Si", 0.6667, 0.3333, 0.2172], ["Si", 0.8333, 0.6667, 0.2172], ["Si", 0.8333, 0.1667, 0.2172], ["C", 0.1667, 0.6667, 0.2308], ["C", 0.3333, 0.0, 0.2308], ["C", 0.1667, 0.1667, 0.2308], ["C", 0.3333, 0.5, 0.2308], ["C", 0.5, 0.8333, 0.2308], ["C", 0.5, 0.3333, 0.2308], ["C", 0.6667, 0.6667, 0.2308], ["C", 0.8333, 0.0, 0.2308], ["C", 0.6667, 0.1667, 0.2308], ["C", 0.8333, 0.5, 0.2308], ["C", 0.0, 0.8333, 0.2308], ["C", 0.0, 0.3333, 0.2308], ["H", 0.1667, 0.6667, 0.2538], ["H", 0.3333, 0.0, 0.2538], ["H", 0.1667, 0.1667, 0.2538], ["H", 0.3333, 0.5, 0.2538], ["H", 0.5, 0.8333, 0.2538], ["H", 0.5, 0.3333, 0.2538], ["H", 0.6667, 0.6667, 0.2538], ["H", 0.8333, 0.0, 0.2538], ["H", 0.6667, 0.1667, 0.2538], ["H", 0.8333, 0.5, 0.2538], ["H", 0.0, 0.8333, 0.2538], ["H", 0.0, 0.3333, 0.2538], ["O", 0.6092, 0.5422, 0.7825], ["O", 0.5506, 0.8523, 0.6819], ["La", 0.6788, 0.0632, 0.7936], ["O", 0.9958, 0.0065, 0.9639], ["N", 0.0662, 0.8665, 0.7847], ["La", 0.3017, 0.7928, 0.6619], ["O", 0.3324, 0.6667, 0.9622], ["O", 0.3847, 0.0507, 0.6792], ["O", 0.3399, 0.8362, 0.9081], ["O", 0.0977, 0.0284, 0.715], ["La", 0.6119, 0.1825, 0.8685], ["O", 0.405, 0.54, 0.7385], ["O", 0.069, 0.484, 0.6895], ["O", 0.6751, 0.0537, 0.741], ["N", 0.4694, 0.3558, 0.9057], ["La", 0.808, 0.759, 0.7962], ["La", 0.4774, 0.1009, 0.727], ["La", 0.3784, 0.5366, 0.7935], ["La", 0.6731, 0.1177, 0.6639], ["O", 0.1586, 0.5443, 0.7896], ["N", 0.684, 0.3017, 0.6959], ["O", 0.9935, 0.0131, 0.6264], ["O", 0.1718, 0.8392, 0.9638], ["N", 0.8419, 0.7882, 0.8477], ["O", 0.6678, 0.3264, 0.6281], ["O", 0.3472, 0.0769, 0.8695], ["La", 0.9612, 0.4593, 0.8165], ["O", 0.4889, 0.7938, 0.7858], ["O", 0.0019, 0.5, 0.6278], ["O", 0.1265, 0.4574, 0.9086], ["O", 0.5024, 0.9819, 0.6264], ["La", 0.0972, 0.8751, 0.8575], ["La", 0.2713, 0.8186, 0.7923], ["O", 0.3556, 0.1853, 0.9652], ["O", 0.3236, 0.2941, 0.8053], ["O", 0.437, 0.283, 0.7408], ["La", 0.3931, 0.7351, 0.8647], ["La", 0.2399, 0.3045, 0.7236], ["O", 0.4121, 0.5412, 0.8446], ["La", 0.6482, 0.5842, 0.8714], ["La", 0.4901, 0.3173, 0.6613], ["O", 0.459, 0.0625, 0.7854], ["La", 0.6422, 0.5298, 0.7302], ["O", 0.7858, 0.3368, 0.7797], ["O", 0.9682, 0.4674, 0.9639], ["O", 0.8985, 0.1763, 0.6876], ["La", 0.4986, 0.7816, 0.7333], ["La", 0.8407, 0.0102, 0.8561], ["La", 0.6023, 0.7101, 0.6491], ["O", 0.5849, 0.9599, 0.8503], ["La", 0.1052, 0.6601, 0.9277], ["O", 0.0943, 0.1024, 0.8448], ["O", 0.5993, 0.3627, 0.8425], ["N", 0.3545, 0.6536, 0.6301], ["O", 0.6324, 0.5676, 0.68], ["O", 0.7392, 0.7814, 0.7395], ["La", 0.3128, 0.0414, 0.9254], ["O", 0.8469, 0.1768, 0.6264], ["O", 0.6812, 0.8448, 0.9647], ["La", 0.0709, 0.805, 0.7313], ["O", 0.8506, 0.0346, 0.9079], ["O", 0.8317, 0.653, 0.9653], ["O", 0.8186, 0.6759, 0.6276], ["O", 0.5172, 0.4989, 0.9656], ["O", 0.8493, 0.9922, 0.8005], ["O", 0.8813, 0.5745, 0.7255], ["O", 0.3245, 0.1647, 0.6253], ["O", 0.166, 0.7108, 0.8402], ["La", 0.5789, 0.9134, 0.9274], ["O", 0.8328, 0.2375, 0.8377], ["La", 0.0775, 0.3459, 0.6554], ["La", 0.9513, 0.2587, 0.9309], ["O", 0.3078, 0.8404, 0.7374], ["O", 0.0703, 0.7754, 0.6808], ["O", 0.1732, 0.8433, 0.6265], ["O", 0.0327, 0.2203, 0.752], ["La", 0.6513, 0.4012, 0.9375], ["O", 0.5037, 0.0181, 0.9642], ["O", 0.2506, 0.2837, 0.6747], ["N", 0.5478, 0.7071, 0.9011], ["La", 0.5471, 0.3092, 0.7937], ["O", 0.0837, 0.8737, 0.908], ["O", 0.6985, 0.208, 0.9163], ["La", 0.8731, 0.0178, 0.7244], ["La", 0.8795, 0.5565, 0.6669], ["La", 0.8869, 0.3547, 0.7283], ["O", 0.497, 0.4865, 0.6252], ["La", 0.3289, 0.282, 0.8579], ["O", 0.8081, 0.5791, 0.9075], ["La", 0.1452, 0.0111, 0.6623], ["La", 0.3647, 0.4988, 0.9295], ["O", 0.1562, 0.3314, 0.9638], ["La", 0.8605, 0.8252, 0.9295], ["La", 0.1007, 0.1056, 0.792]]}, "definitions": "The barrier for holes is the channel's valence edge less the insulator's, and that for electrons is the insulator's conduction edge less the channel's. By our own rule, the glass's valence edge passes over one filled level for every 20 anions, which in oxides usually puts it 0.2 to 0.7 eV under the highest, and with nitrogen can put it further. Its conduction edge passes over up to as many empty levels that are spread over fewer than ten atoms.", "run_times": ["r²SCAN and HSE06 on the channel's crystal (8 atoms): 8 s on 16 vCPUs (Intel Xeon).", "melt, quench and vibrations of the glass with PET-MAD, 6 runs (90 atoms): 1,530 to 3,086 s each on 4 vCPUs (AMD EPYC).", "r²SCAN relaxation of the glass in the DFT code, 6 runs (90 atoms): 169 to 448 s each on 16 vCPUs (AMD EPYC, Intel Xeon).", "levels of the glass in the DFT code, once with HSE06 and twice with dielectric-dependent PBE0, 6 runs (90 atoms): 265 to 980 s each on 16 vCPUs (AMD EPYC, Intel Xeon).", "melt and quench of the insulator on the channel with PET-MAD, 10 runs (262 atoms): 1,226 to 5,669 s each on 16 vCPUs (AMD EPYC, Intel Xeon).", "r²SCAN relaxation of the stack in the DFT code, 10 runs (358 atoms): 245 to 482 s each on 16 vCPUs (AMD EPYC, Intel Xeon)."]}